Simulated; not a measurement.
{"formula": "CoSb2F8", "space_group": "C2/m", "property": "effective masses", "method": {"name": "r²SCAN+U+rVV10 without spin–orbit coupling or phonons, as the bare bands' conductivity masses, averaged over each edge's carriers at 300 K", "program": "The DFT code and BoltzTraP2 26.3.1"}, "notes": ["A carrier's mass is the harmonic mean over directions.", "The distance to the next band is the least at one k-point, among the states within 0.1 eV of the edge.", "A density-of-states mass is that of one band with both spins which would hold as many carriers.", "The moments are held in their order, which a real crystal may have lost at 300 K. Another order, even of nearly the same energy, can halve or double a heavy mass.", "These masses can depend strongly on the U, and with the same U two codes differed by a quarter in one of our tests. Real carriers in such a crystal may hop as small polarons, which are left out.", "Coordinates of k are in the reciprocal axes of the conventional cell.", "The remaining notes are on the crystal's structure and ground state.", "In our tests on five chlorides and bromides, the gap in r²SCAN with a U was up to 1.5 eV too narrow. We have tested no fluoride, whose gap may be several eV too narrow.", "r²SCAN+U+rVV10 can choose the wrong magnetic order, or give one to a crystal that really has none."], "caution": "Some of these results are doubtful; see the notes after them.", "values": {"electron_mass_mₑ": 2.4, "electron_masses_by_direction_mₑ": {"along b": 1.8, "at 4° from c": 1.8, "at 4° from the normal to the bc plane": 7.8}, "electron_density_of_states_mass_mₑ": 2.3, "effective_density_of_conduction_states_at_300_K_per_cm3": 8.9e+19, "conduction_bottom_at": "near k = (0.99, 0.41, −0.5)", "distance_to_the_next_conduction_band_of_its_spin_eV": 0.08, "distance_to_the_conduction_bottom_of_the_other_spin_eV": 0.15, "hole_mass_mₑ": 5.9, "hole_masses_by_direction_mₑ": {"at 2° from the normal to the ab plane": 2.8, "along b": 12, "at 2° from a": 15}, "hole_density_of_states_mass_mₑ": 5.5, "effective_density_of_valence_states_at_300_K_per_cm3": 3.3e+20, "valence_top_at": "near k = (0.99, 0.41, −0.5)", "distance_to_the_next_valence_band_of_its_spin_eV": 0.24, "distance_to_the_valence_top_of_the_other_spin_eV": 0.14}, "structure": {"cell": {"a": 14.966, "b": 5.107, "c": 4.907, "beta": 102.97}, "sites": [["Co", "2a", 0, 0, 0], ["Sb", "4i", 0.1806, 0, 0.7456], ["F", "4i", 0.0762, 0, 0.3829], ["F", "4i", 0.2449, 0, 0.169], ["F", "8j", 0.0957, 0.242, 0.8735]], "relaxed_in": "r²SCAN+U+rVV10 (U = 2.3 eV on Co)", "starting_structure": "a calculated one from the Alexandria database"}, "ground_state": {"method": "r²SCAN+U+rVV10", "program": "dft", "energy_above_hull_meV_per_atom": 108, "magnetic_order": "ferromagnetic", "kind_of_order_is_decided_in_this_method": false}, "notes_on_the_results": {"notes": ["The remaining notes are on the crystal's structure and ground state.", "The magnetic order is undecided, since the lowest states are too close to rank with confidence.", "The gap depends on the order: in r²SCAN+U+rVV10 and on the same k-points, another state, with opposed spins and no net moment, has a gap that is 0.15 eV wider."], "on_the_method": {"known_error": "We have no test on magnets or on bands as narrow as its holes', whose masses depend strongly on the functional and the U, and whose real carriers often hop as small polarons."}}, "run_times": {"this_property": ["r²SCAN+U+rVV10 single point with band energies, 6 runs (11 atoms, 288 k-points, spin-polarised): from 11 s (bands at 2 k-points) to 26 s (bands at 260 k-points) on 16 vCPUs (AMD EPYC), summing to 2.0 min.", "BoltzTraP2, band interpolation and Boltzmann transport (11 atoms, 8 bands, 593 irreducible k-points): 8 s on 4 vCPUs (Intel Xeon).", "Together these used 33 vCPU-minutes."]}}